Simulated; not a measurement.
{"formula": "WS2", "space_group": "P-6m2", "property": "a calculation that gave no result", "of": {"calculation": "the study of a defect in HSE06", "settings": {"put": "Re", "on": "W"}}, "method": {"name": "the study of a defect in HSE06, for the crystal as relaxed in r²SCAN+rVV10", "program": "VASP 6.6.1"}, "notes": ["The remaining notes are on the crystal's structure and ground state.", "The gap in r²SCAN+rVV10 is typically 20 to 30% too narrow, by our tests."], "structure": {"cell": {"a": 3.169, "c": 19.319}, "sites": [["W", "1a", 0, 0, 0], ["W", "2h", "1/3", "2/3", 0.3233], ["S", "2g", 0, 0, 0.2424], ["S", "2g", 0, 0, 0.4042], ["S", "2h", "1/3", "2/3", 0.0809]], "relaxed_in": "r²SCAN+rVV10", "starting_structure": "a calculated one from the Alexandria database"}, "ground_state": {"method": "r²SCAN+rVV10", "program": "our DFT code", "energy_above_hull_meV_per_atom": 8, "magnetic_order": "none"}, "notes_on_the_results": {"notes": ["Not enough of the hybrid's runs finished soundly to give an energy.", "The remaining notes are on the crystal's structure and ground state.", "The crystal lies 8 meV per atom above another structure of this formula, a measured one (COD 9012191) in space group P6_3/mmc."]}, "run_times": {"this_calculation": ["Our DFT code, r²SCAN single point, 2 runs (9 atoms): 6 s (98 k-points) and 12 s (288 k-points) on 4 vCPUs (AMD EPYC).", "Our DFT code, r²SCAN single point with band energies, 3 runs (9 atoms, 98 k-points): from 6 s (bands at 8 k-points) to 14 s (bands at 67 k-points) on 4 vCPUs (AMD EPYC), summing to 29 s.", "Our DFT code, HSE06 single point with band energies (9 atoms, 162 k-points, bands at 2 k-points): 59 s on 16 vCPUs (Intel Xeon).", "Our DFT code, r²SCAN single point with band energies (9 atoms, 162 k-points, bands at 4 k-points): 9 s on 4 vCPUs (Intel Xeon).", "Our DFT code, r²SCAN DFPT Γ-point phonons, permittivity and Born charges with their ground state (9 atoms, 162 k-points, further k-points of its own for the field's response): 32 s on 16 vCPUs (Intel Xeon).", "pydefect, finite-size charge corrections, 26 runs: 2 to 5 s each on 4 vCPUs (Intel Xeon), summing to 73 s."]}}